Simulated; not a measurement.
{"formula": "Na3SmBr6", "space_group": "R-3", "property": "doping limits", "method": {"name": "r²SCAN+rVV10 supercells of the charged native defects, at one k-point, corrected for their size, and set against HSE06's band edges", "program": "VASP 6.6.1, with our DFT code for the band edges and the permittivity, and pydefect 0.10.1 for the correction", "known_error": "Where two crystals' limits differed by 0.75 eV or more, the one with the lower value had reached the higher measured carrier density in 26 of 26 p-type pairs, mostly against three oxides, and 36 of 47 n-type ones, and in wide gaps the limits can be too hopeful by 0.7 eV or more."}, "notes": ["The limits are from vacancies of Na, Sm and Br; the vacancy of a whole SmBr₆ ion; interstitial Na, Sm and Br; the antisites Br on Na, Br on Sm, Na on Br, Sm on Br, Sm on Na and Na on Sm. Net charges are in brackets, with any spin. With its electrons paired, each is taken at its usual charges, or, if it has none, at growing charges of both signs, up to one that is too great for it, and beyond 4 only as far as its ions' full charges lead. Unpaired electrons are tried where one of those states has a level for them. A listed state needn't be the defect's stable one anywhere in the gap, and at a high charge may include carriers that the host traps beside it. No molecular ion was calculated as an interstitial. The supercell has 50 atoms, and its images lie 10.8 Å apart. There, at one mean-value k-point, away from Γ, VASP relaxed 81 defect structures with PBEsol, and then, with r²SCAN+rVV10, each defect's best at each charge that it held. A relaxation stops, often at its first step in the second functional, once it is predicted to gain under 4 meV more in the first or 8 meV in the second, and that gain is counted. One that runs out of steps may have up to 50 meV left. The size correction (after Kumagai and Oba) uses a static permittivity of 5.7 to 7.9 by axis.", "A limit is the Fermi level at which the first of these native defects costs nothing, and says nothing of whether a dopant dissolves or is shallow. The growth may be as rich in Br as the element is at 0 K, and isn't limited by the hot gas.", "The remaining notes are on the crystal's structure and ground state.", "Sm is calculated as trivalent, with its 4f electrons held in the core, so their moment and levels are left out. Its PAW file is pslibrary's, regenerated with an added f projector that was set by agreement with VASP.", "Sm's empty 4f level may really lie below the conduction band, and narrow the gap.", "The gap in r²SCAN+rVV10 is usually too narrow, unless a real 4f level lies inside it."], "caution": "The crystal's structure or ground state is in some doubt; see the notes after the results.", "structure": {"cell": {"a": 7.297, "c": 20.157}, "sites": [["Na", "3a", 0, 0, 0], ["Na", "6c", 0, 0, 0.3116], ["Sm", "3b", 0, 0, 0.5], ["Br", "18f", 0.0137, 0.3646, 0.252]], "relaxed_in": "r²SCAN+rVV10", "starting_structure": "a calculated one from the Open Quantum Materials Database"}, "values": {"host_band_gap_eV": 5.59, "p_type_limit_above_valence_band_eV": 1.18, "n_type_limit_below_conduction_band_eV": 0.88, "growth_for_these_limits": "the best for each doping"}, "ground_state": {"method": "r²SCAN+rVV10", "program": "our DFT code", "energy_above_hull_meV_per_atom": 38, "magnetic_order_without_4f_moments": "none"}, "notes_on_the_results": {"notes": ["Aligned by the mean electrostatic potential, HSE06's valence-band top lies 0.45 eV below r²SCAN+rVV10's, and its conduction-band bottom 0.29 eV above r²SCAN+rVV10's, whose gap is 4.85 eV with the supercell's settings. The 4f electrons of Sm are held in the core, so any band edge, level or trapping that they would bring is left out. The chemical potentials are bounded by the crystal's competing phases, calculated in our DFT code with r²SCAN+rVV10 at 0 K. Any lower form of its own formula is ignored. These energies put the crystal 38 meV per atom above its competing phases of other formulas, so it is taken as level with them, which narrows the chemical potentials' range or fixes them.", "p-type limit: 1.18 eV, counted from the valence-band top into the gap. With the Fermi level there, interstitial Na (+) costs nothing. This is with chemical potentials, counted from the elements at 0 K, of −3.60 eV for Na, −8.67 eV for Sm and 0.00 eV for Br, in equilibrium with elemental Br, solid NaBr from the Materials Project and solid SmBr₃ from the Materials Project.", "In that growth, with the Fermi level at the valence-band top, the formation energies, in the order in which the donors would pin it, are −1.18 eV for interstitial Na (+), −1.41 eV for Sm on Na (2+), −0.46 eV for interstitial Br (+), −1.07 eV for interstitial Sm (3+), −0.58 eV for Na on Br (2+), −0.85 eV for Sm on Br (4+), −0.10 eV for the Br vacancy (+), 0.20 eV for Br on Na (2+), 0.89 eV for Br on Na (3+, spin 1/2), 0.33 eV for Br on Na (+, spin 1/2), 1.71 eV for Br on Na (4+), 1.11 eV for Br on Sm (2+), 1.86 eV for Sm on Br (3+, spin 1/2), 1.85 eV for interstitial Sm (2+, spin 1/2), 1.11 eV for Br on Sm (+, spin 1/2), 1.97 eV for Sm on Na (+, spin 1/2), 6.04 eV for Sm on Br (2+, spin 1), 3.13 eV for Na on Br (+, spin 1/2) and 9.88 eV for Sm on Br (+, spin 1/2). Where a defect costs more at a greater charge, by these energies it never takes that charge with the Fermi level in the gap. For the SmBr₆ vacancy (3+), a lower form of Br on Na (2+) and a lower form of Br on Na (4+) there is only a rough estimate from PBEsol, by which each would pin the Fermi level later. Interstitial Na (+) has 6 Br at 2.88 to 2.98 Å and 1 Na at 3.33 Å.", "n-type limit: 0.88 eV, counted from the conduction-band bottom into the gap. With the Fermi level there, the Na vacancy (−) costs nothing. This is with chemical potentials, counted from the elements at 0 K, of −0.92 eV for Na, −0.63 eV for Sm and −2.68 eV for Br, in equilibrium with solid NaBr from the Materials Project, solid SmBr₃ from the Materials Project and solid Sm₂Br₅ (structure by analogy). The limit depends on how stable solid Sm₂Br₅ really is, for which only a predicted structure was used.", "In that growth, with the Fermi level at the conduction-band bottom, the formation energies, in the order in which the acceptors would pin it, are −0.88 eV for the Na vacancy (−), −0.75 eV for Na on Sm (2−), −0.66 eV for Br on Na (2−), 0.00 eV for interstitial Br (−), 0.29 eV for the Sm vacancy (3−), 1.08 eV for the Br vacancy (−), 4.12 eV for Br on Sm (3−, spin 1/2), 3.36 eV for the Sm vacancy (2−, spin 1/2), 3.75 eV for Sm on Br (2−), 2.43 eV for Na on Br (−, spin 1/2), 2.61 eV for Br on Na (−, spin 1/2), 5.48 eV for Br on Sm (2−), 3.16 eV for Na on Sm (−, spin 1/2) and 9.03 eV for Br on Sm (−, spin 1/2). For Br on Sm (4−) there is only a rough estimate from PBEsol, by which it would pin the Fermi level later. Around the Na vacancy (−), its 6 nearest Br (at first 2.88 to 3.08 Å away) move by up to 0.2 Å outwards.", "HSE06 often falls short in a gap this wide. DD-RSH-CAM, a hybrid whose exact exchange follows the crystal's screening in r²SCAN, puts the band edges 7.4 eV apart, by our DFT code and without spin–orbit coupling. With its edges in place of HSE06's, the same defects would give a p-type limit of 2.33 eV and an n-type limit of 1.57 eV. In our tests on four oxides and nitrides, published n-type limits lay within about 0.2 eV of DD-RSH-CAM's, and three p-type ones between the two hybrids'.", "Interstitial Br (2+), Br on Sm (4+), Br on Sm (3+), Na on Br (4+), Na on Br (3+) and Sm on Br (5+) are left out, since each doesn't hold that charge here, and takes electrons from the valence band or from distant atoms. Br on Na (4−), Br on Na (3−), Na on Br (2−), Sm on Br (4−), Sm on Br (−) and Sm on Br (3−) are left out, since each doesn't hold that charge here, and gives electrons to the conduction band or to distant atoms. Whether a defect holds a charge was tested only in PBEsol or r²SCAN, so a state that is left out might be held with the Fermi level between r²SCAN's band edge and HSE06's. A hole or an electron in a wide orbital that is made of a band's own states is taken to move with that band's edge from r²SCAN to HSE06. The formation energies above include that change, which is 0.29 eV for Na on Br (−, spin 1/2) and 0.58 eV for Sm on Br (2−).", "The remaining notes are on the crystal's structure and ground state.", "Another structure of this formula, one built by analogy with a form of Na₃GdBr₆, in space group R3, lies 13 meV per atom below the crystal."]}, "run_times": {"this_property": ["Our DFT code, r²SCAN single point, 2 runs (10 atoms): 8 s (50 k-points) and 13 s (5×5×5 k-mesh) on 4 vCPUs (Intel Xeon).", "Our DFT code, r²SCAN single point with band energies, 4 runs (10 atoms): from 11 s (50 k-points, bands at 19 k-points) to 15 s (50 k-points, bands at 47 k-points) on 4 vCPUs (Intel Xeon), summing to 52 s.", "Our DFT code, HSE06 single point with band energies (10 atoms, 16 k-points, bands at 4 k-points): 45 s on 16 vCPUs (Intel Xeon).", "Our DFT code, r²SCAN DFPT Γ-point phonons, permittivity and Born charges with their ground state (10 atoms, 50 k-points, 72-point k-mesh for the field's response in a reduced basis, 256-point k-mesh for the sum of the electric susceptibility): 3.4 min on 16 vCPUs (Intel Xeon).", "pydefect, finite-size charge corrections, 115 runs: 2 to 5 s each on 4 vCPUs, summing to 4.8 min.", "Our DFT code, r²SCAN DFPT permittivity and Born charges with their ground state (10 atoms, 50 k-points, 72-point k-mesh for the field's response in a reduced basis, 256-point k-mesh for the sum of the electric susceptibility): 1.9 min on 16 vCPUs (AMD EPYC).", "Our DFT code, RPA@r²SCAN dielectric matrix at one q-point with its ground state (10 atoms, 4 k-points, 1,292 empty bands, 150 eV screening cutoff): 29 s on 16 vCPUs (Intel Xeon).", "Our DFT code, DD-RSH-CAM single point (10 atoms, 16 k-points): 25 s on 16 vCPUs (Intel Xeon).", "Our DFT code, DD-RSH-CAM's screened stand-in single point with band energies (10 atoms, 16 k-points, bands at 4 k-points): 47 s on 16 vCPUs (Intel Xeon).", "Its runs, timed or not, include those on the perfect crystal, and any on an element, but not those behind its hull of competing phases."]}}